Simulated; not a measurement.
{"formula": "Ca2SnVO6", "space_group": "P2_1/c", "property": "Bader charges", "method": {"name": "r²SCAN+U (U = 1 eV on V), with Bader's analysis of the density", "program": "our DFT code", "known_error": "In our tests on over 100 crystals, our DFT code's and VASP's mean charges of an element differed by 0.01 e in the median, and by about 0.3 e at most, in perchlorates, where our DFT code's match a calculation with all the electrons."}, "notes": ["A Bader charge is not an oxidation state: in a salt it's usually smaller, and in an alloy it also counts how the atoms share the space.", "Our own script averages the atoms' charges, and gives any maximum of the density on a bond between two like atoms of a non-metal or metalloid to those atoms.", "The values leave out spin–orbit coupling.", "The remaining notes are on the crystal's structure and ground state.", "r²SCAN+U can choose the wrong magnetic order, or give one to a crystal that really has none.", "A U can give moments to a compound with one d electron that really has none, as it does the metal SrVO₃, and VO₂, whose ions really pair."], "structure": {"cell": {"a": 5.383, "b": 5.553, "c": 9.403, "beta": 124.38}, "sites": [["Ca", "4e", 0.262, 0.0508, 0.7504], ["Sn", "2a", 0, 0, 0], ["V", "2d", 0.5, 0, 0.5], ["O", "4e", 0.1638, 0.0303, 0.255], ["O", "4e", 0.2622, 0.6936, 0.0438], ["O", "4e", 0.3528, 0.2092, 0.0506]], "relaxed_in": "r²SCAN+U (U = 1 eV on V)", "starting_structure": "a calculated one from the Alexandria database"}, "values": {"mean_charges_e": {"Ca": 1.6, "Sn": 2.55, "V": 2.24, "O": -1.33}, "mean_basin_volumes_Å3": {"Ca": 11.3, "Sn": 9.6, "V": 6.8, "O": 12.8}}, "ground_state": {"method": "r²SCAN+U", "program": "our DFT code", "energy_above_hull_meV_per_atom": 28, "magnetic_order": "ferromagnetic"}, "run_times": {"this_property": ["Our DFT code, r²SCAN+U single point with Bader charges (20 atoms, 192 k-points, spin-polarised): 46 s on 16 vCPUs (AMD EPYC)."]}}